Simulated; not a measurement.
{"formula": "SrIrO3", "space_group": "Pnma", "property": "surface energy and work function", "of": {"face": "(0 0 1)", "termination": "half a plane of Sr2Ir2, with O at 0.44 Å beneath it as cut"}, "method": {"name": "r²SCAN on a slab", "program": "dft", "known_error": "In our r²SCAN tests on four faces of Fe and Ni, work functions were 0.25 to 1.0 eV too low, and Fe's mean surface energy matched measurement; other magnets' are untested."}, "notes": ["The slab was started in the crystal's magnetic order, and no other was tried at the face.", "The surface stress is rough: in our test on one face of a metal, it went from 0.8 to 1.9 N/m with the mesh and the thickness.", "The moments are sizes, for each element's outermost atoms, however deep those lie. Each is within a sphere whose radius is about 0.4 of its atom's shortest bond, so a change in that bond at the face changes the value by that alone.", "The cut leaves half of one plane on each side, and a face that ends in a whole plane can have very different values.", "The slab is bare and stoichiometric. A learned potential (PET-OMat) chose its cut and starting positions, from which r²SCAN relaxed it, with its middle held. A reconstruction may have been missed, and no other thickness was tried.", "The values leave out spin–orbit coupling.", "The remaining notes are on the crystal's structure and ground state.", "A real form can lie above another if it is made at high pressure or temperature. DFT can also misrank two forms, as r²SCAN puts rutile above anatase, and hcp Co above bcc.", "Without a U, r²SCAN can turn an insulating oxide or halide with moments into a metal.", "r²SCAN can give a metal moments that are too large, or that the real one lacks, and can choose the wrong order."], "caution": "Some of these results are doubtful; see the notes after them.", "values": {"surface_energy_J_per_m2": 1.32, "work_function_eV": 3.36, "tensile_surface_stress_averaged_over_directions_N_per_m": 0.3, "outer_atoms_move_out_from_slab_middle_A": {"Ir": -0.46, "Sr": -0.07}, "moment_within_spheres_of_topmost_atoms_μB": {"Ir": 0.3}, "their_moment_within_spheres_in_the_crystal_μB": {"Ir": 0.46}}, "measured": ["Measured on SrIrO3 (orthorhombic perovskite, Pnma): work function 5.3 eV (film, XPS secondary electron cut-off)."], "structure": {"cell": {"a": 5.593, "b": 7.883, "c": 5.581}, "sites": [["Sr", "4c", 0.0381, 0.25, 0.4932], ["Ir", "4a", 0, 0, 0], ["O", "4c", 0.4876, 0.25, 0.5751], ["O", "8d", 0.208, 0.5386, 0.7078]], "relaxed_in": "r²SCAN", "starting_structure": "a calculated one from the Materials Project", "slab": {"atoms": 40, "thickness_A": 11.2, "surface_cell": {"a": 5.59, "b": 7.88, "gamma": 90.0}}}, "ground_state": {"method": "r²SCAN", "program": "dft", "energy_above_hull_meV_per_atom": 50, "magnetic_order": "ferromagnetic"}, "notes_on_the_results": {"notes": ["Relaxing moves O atoms by up to 1.4 Å, so the values are of a face that has rearranged, and may no longer end as it was cut.", "The cut breaks 18.1 Sr–O (2.44 to 2.71 Å) and 13.6 Ir–O (2.02 to 2.03 Å) bonds per nm², besides 9.1 Sr–O (3.18 Å) contacts, for the two new faces together.", "Another cut of this face, which the learned potential puts about as low or lower, wasn't calculated to the end or failed a check.", "The remaining notes are on the crystal's structure and ground state.", "The crystal lies 50 meV per atom above another structure of this formula, one built by analogy with a form of CaIrO₃, in space group Cmcm.", "The moments vanish in a run with spin–orbit coupling, so the magnetic order that is given may exist only without it."]}, "run_times": {"this_property": ["The learned potential PET-OMat, first guess at the structure, which DFT may not use (20 atoms): 10 s on 4 vCPUs (AMD EPYC).", "The learned potential PET-OMat, screening and relaxations of candidate slabs, 4 runs (at most 96 atoms): from 1.7 min (1 face) to 4.9 min (12 faces) on 16 vCPUs (Intel Xeon), summing to 10 min.", "r²SCAN relaxation in a fixed cell, 6 runs (40 atoms, spin-polarised, cell with vacuum): from 14 min (35 k-points, 7 steps) to 30 min (35 k-points, 15 steps) on 16 vCPUs (AMD EPYC), summing to 2.0 h.", "r²SCAN single point, 9 runs (spin-polarised): from 76 s (20 atoms, 840 k-points) to 6.6 min (40 atoms, 70 k-points, cell with vacuum) on 16 vCPUs (AMD EPYC), summing to 34 min.", "Together these used 44 vCPU-hours.", "These runs were for 6 cuts of its faces together."]}}